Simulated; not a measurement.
{"formula": "CaAg2Au9", "space_group": "R-3m", "property": "optical response and colour of a metal", "method": {"name": "r²SCAN", "program": "dft", "known_error": "In our tests on 21 metals, its reflectance near 633 nm missed the measured one by 4 percentage points in the median, but by 19 to 28 in copper, TiN and AuAl₂, and in an earlier test by 38 in VN."}, "notes": ["The spectrum is that of independent particles, without local fields or spin–orbit coupling. The free electrons' damping isn't calculated, but taken as 0.1 eV. The transitions between bands are smeared by 0.1 eV, and their lifetimes, which would smooth peaks and dips, are left out.", "A reflectance is a flat surface's at normal incidence, and the colour is that of its mirror reflection in daylight. They and ε are means over polarisations. The film is free-standing and has that mean ε, and the sunlight is AM1.5G. The sphere is far smaller than the wavelength, and a value for a range is a mean over photon energy.", "r²SCAN puts the filled d bands of Au too high, so any transitions from them begin too low, in a true metal by some tenths of an eV.", "The lowest plasmon is taken as the first energy at which ε₁ rises through zero with an ε₂ under 2, or under 5 if that zero is sharp."], "values": {"unscreened_plasma_energy_of_free_electrons_eV": 5.74, "least_unscreened_plasma_energy_over_polarisations_eV": 5.23, "polarisation_of_plasmon_and_onset": "along c", "lowest_plasmon_eV": null, "interband_onset_eV": null, "reflectance_percent": {"450 nm": 49, "550 nm": 61, "633 nm": 70, "650 nm": 70}, "permittivity_at_633_nm": {"ε1": -12, "ε2": 13}, "interband_ε2": {"0.5 eV": 42, "0.75 eV": 22, "1 eV": 28, "1.25 eV": 19, "1.5 eV": 21, "2 eV": 12, "3 eV": 8.4, "5 eV": 4.4}, "plasmonic_quality_−ε1/ε2_at_633_nm": 0.9, "colour_CIELAB": {"L*": 83, "a*": 3, "b*": 12, "C*": 12}, "sunlight_absorbed_by_an_opaque_piece_percent": 33, "daylight_through_a_10_nm_film_percent": 37, "width_of_hyperbolic_range_eV": 0.0, "absorption_of_a_small_sphere_in_water_um2_per_um3": {"400 to 700 nm": 26, "700 to 1350 nm": 4.7}, "mean_interband_ε2_from_800_to_2500_nm": 24}, "structure": {"cell": {"a": 5.506, "c": 27.132}, "sites": [["Ca", "3a", 0, 0, 0], ["Ag", "6c", 0, 0, 0.152], ["Au", "3b", 0, 0, 0.5], ["Au", "6c", 0, 0, 0.3335], ["Au", "18h", 0.1646, 0.8354, 0.2476]], "relaxed_in": "r²SCAN", "starting_structure": "a calculated one from the Alexandria database"}, "ground_state": {"method": "r²SCAN", "program": "dft", "energy_above_hull_meV_per_atom": 52, "magnetic_order": "none"}, "notes_on_the_results": {"notes": ["The free electrons' plasma energy is 5.74 eV (5.2 across c and 6.6 along c). The plasmon is given for light polarised along c, where the crystal conducts best. That polarisation's ε₁ first rises through zero at 5.78 eV, but with an ε₂ of 3.0 that is too damped to count as a plasmon. With such a loss a zero counts only if its width is under a fifth of its energy, and this one's width is more than that energy. That polarisation has no plasmon up to 22 eV.", "For light polarised along c, the ε₂ of the transitions between bands is already over 1 at 0.3 eV, the lowest energy that is looked at, so no onset is given.", "At 633 nm, depending on the polarisation, it reflects 68% across c and 74% along c, a contrast of 6 points.", "The absorption of a small sphere of it in water has no strong, clear peak between 0.5 and 5 eV, but rises to 86 μm² per μm³ by 5 eV. The sphere's plasmon needs ε₁ near −3.5 and a small ε₂.", "From 6.74 eV to 7.03 eV, ε₁ is negative for one polarisation and positive for another, and that is the widest of several such stretches. But to count as hyperbolic it has to be larger in size than ε₂ in both, and no such range is 0.05 eV wide. Within that stretch it comes nearest at 6.88 eV, where ε is −0.22 + 3.3i across c and 0.32 + 2.7i along c."]}, "run_times": {"this_property": ["r²SCAN single point with independent-particle optics (12 atoms, 256 k-points, 185 bands, k·p interpolation between the k-points): 1.9 min on 4 vCPUs (AMD EPYC)."]}}